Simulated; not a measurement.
{"film": "amorphous In–Zn oxide (In:Zn = 1:2)", "defect": "one added H", "series": "Added H atoms in amorphous In–Zn oxide (In:Zn = 1:2), from site to site", "method": "Plane-wave PAW DFT in our DFT code, at the one k-point (¼, ¼, ¼) and at the film's own fixed lattice. r²SCAN found the structures, with the middle of a smooth cutoff at 330 eV in the searches and then at 540 eV. HSE06, DD-PBE0 and HISS are single points at those structures, at 510 eV. DD-PBE0 has 1/ε∞ = 0.249 of exact exchange, by the film's calculated ε∞, and HISS is a double range-separated hybrid. An even number of electrons was relaxed without spin, and then tested for a lower magnetic state in r²SCAN, but in the hybrids only at saddles with a narrow gap. \"HSE06, relaxed\" is no single point, but has each structure converged again in HSE06. At each charge DFT relaxed starting structures about the site, and for a full shell that stayed there a learned potential proposed more. The lowest form at the site was taken, which needn't be the lowest in the cell. Where hops were searched, it then settled, step by step, into any lower minimum that it reaches with its electrons kept, either over less than 0.2 eV or, if that minimum is no hop away, by a way no higher than its lowest hop. Values are for the settled form unless they say otherwise. H was searched throughout one sphere, of radius 3.5 Å about an O, so its forms lie at different places. At +1 it's a hydroxyl. At −1 it was searched as H⁻ on metal, and separately as a hydroxyl beside two electrons that metals trap within 4.2 Å of the H, and a level takes the lower of those in each method unless it says otherwise. That second search mostly began by drawing two metals together as the O between them made way. It had no learned potential, hops or settling, so how fast its form arises is unknown, and charge 0 wasn't started from it. A formation energy has the Fermi level at the conduction edge, counts O from ½O₂ and H from ½H₂ at rest, and has Kumagai and Oba's correction for a charge's images. A level (q/q′) is the Fermi level at which those charges tie. Levels are counted from the same method's conduction edge in the perfect cell, with its atoms at rest, so a negative one is in the gap and a positive one in the band. That edge is at Γ, from a 2×2×2 mesh. Electrons that spread over more than a quarter of the atoms are the band's, and give no value. Atoms' shares and charges, lengths and harmonic wavenumbers are r²SCAN's. A free energy adds the ideal gas and three modes for each atom that comes or goes, and no other change in the film's vibrations or edges. To see whether the glass itself had relaxed, each full shell's form was undone, with any missing O put back in the best of up to 25 holes. A form one hop away wasn't, and may include such a gain. It's the end of one of the lowest few hops, and others may end lower. In, Ga and Zn count as bonded to O within 2.65, 2.35 and 2.5 Å, and to H within 2.45, 2.2 and 2.25. A bond to O is broken or made if it passes that by 0.15 Å on both sides. Coordinates are in Å from the O, the vacant site, the H or the middle of two H.", "film's_making": "The film is modelled by 7 cubic, periodic and stoichiometric cells of 156 atoms, with no surface and no hydrogen of their own. A learned potential cooled each from a melt, at 10 K/ps from 1,900 to 700 K, at no pressure. 1 more of this film's cells was dropped for beginning to crystallise. r²SCAN relaxed the cells to zero pressure, though a cube keeps a shear stress of about 1 GPa, and aged them: it put a vacancy (neutral, and +2) or a proton at each O, or a hydride beside each metal atom, relaxed, undid that and relaxed again, and kept any form that was over 0.04 eV lower with no O–O or metal–metal bond. A wider search can still find lower ones. A sputtered or ALD film isn't made so, and its structure may differ.", "known_errors": "At 34 sites r²SCAN's search was repeated with twice the effort and another seed. Of their 60 forms, 49 kept their energy within 0.05 eV. Seven came out lower, by up to 0.4 eV (about 30% of r²SCAN's gap), and four higher, by up to 0.75. Forms in five compositions were relaxed again in cells eight times as large, in r²SCAN at the lower cutoff and with no new search. Some bare vacancies then gave their electrons to the band, and fell by 0.4 to 1.5 eV (30% of r²SCAN's gap or more), so the small cell can hold forms that a film wouldn't. They were all three neutral ones whose filled level lay within 0.3 eV of the conduction edge, three of 13 from there to 0.7, and seven of nine at +1 within 0.6, but none of 13 deeper forms. With electrons kept at the defect, 39 levels moved by 0.05 eV (root mean square; 4% of that gap), and 81 formation energies by 0.06, but 20 others, in which more than five atoms move over 0.5 Å, by 0.18 (15%). At the same structures, 16 r²SCAN levels differed in VASP by 0.04 eV, and 40 formation energies by 0.07 (root mean squares; 3 and 5% of the gap). From each method's conduction edge, 29 levels lay on average 0.57 eV higher in r²SCAN than in the RPA with G₀W₀'s edge, and 0.40 higher in HSE06 (19 and 14% of G₀W₀'s gap). DD-PBE0's and HISS's differed from the RPA's by 2 and 5% of it (root mean squares), though their gaps are 17% wider. Those tests were made before the hydroxyl was searched at −1. With about twice the starts its energy stayed within 0.05 eV at 17 of 24 sites, fell at six, by up to 0.3 eV (about 25% of r²SCAN's gap), and rose at one, by 0.4. A site then also starts from the whole cell's other minima, which lowered about one in eight, by a median of 0.3 eV and up to 1.2. Others may be missed by as much. In cells eight times as large, 20 forms with two electrons trapped beside one H were relaxed again too. Five of the nine whose filled level lay over r²SCAN's conduction edge or within 0.3 eV of it gave them to the band, but none of 11 deeper ones. With their electrons kept, their levels moved by 0.05 eV (root mean square; 3% of r²SCAN's gap). With the hydroxyl, 13 r²SCAN levels differed in VASP by 0.02 eV (2% of the gap), and 11 lay on average 0.57 eV over the RPA's, HSE06's 0.36 over, DD-PBE0's 0.04 under and HISS's 0.06 over (19, 12, 1 and 2% of G₀W₀'s gap). The correction for images puts its whole charge at the H, which by a model of two point charges lowers its level by about 0.02 eV.", "lab_check": "We found no measured thermodynamic level or formation energy of this defect in an amorphous film, so those and their trends with composition are unchecked. r²SCAN and HSE06 make H a shallow donor in crystalline ZnO, In₂O₃ and β-Ga₂O₃, as H or muonium is observed to be, while DD-PBE0 and HISS put its (+1/−1) level 0.3 eV under β-Ga₂O₃'s conduction edge. In dense amorphous InGaZnO₄ each method makes the lowest H⁺ stabler than the lowest H⁻ up to the conduction edge, in all eight cells, and in HSE06 no neutral atom was stable at any of 58 sites, as measured carriers and muons imply. A hydroxyl beside two trapped electrons, which was searched after that check, is stabler than the cell's lowest H⁺ at the edge in one of them in DD-PBE0 and HISS, and in none in r²SCAN or HSE06. With no bar set, H⁻'s filled level there (at the 50 or so sites where it stood out from the valence band) was on average 27% shallower in HSE06 than a measured state that grows with H but may be OH's, and 3 to 6% deeper in HISS and DD-PBE0. Five of hydrogen's harmonic wavenumbers in crystalline ZnO and In₂O₃ were 5.3% from measured ones in r²SCAN (root mean square, with the stretches' anharmonicity taken out), which just misses our bar of 5%. HSE06's gap of amorphous InGaZnO₄ is 21% under measured ones, and DD-PBE0's and HISS's are 8 to 9% over.", "cell": {"atoms": "In24 Zn48 O84", "side_Å": 12.48, "film's_density_g/cm³": 6.17}, "site": "cell 5, site 127, an O that was chosen at random, apart from its cell's others", "cell's_gap_eV": {"r²SCAN": 0.97, "HSE06": 2.05, "DD-PBE0": 2.73, "HISS": 2.95, "HSE06, relaxed": 2.1}, "calculated_static_permittivity_in_the_correction": 14.1, "charges": [{"charge": "+1", "starting_structures": "55, of which 12 went to another place or bonding", "hydrogen_is": "a hydroxyl", "hydrogen": [{"nearest_O_Å": 0.975, "next_O_Å": 2.12, "between_those_O_Å": 2.9, "nearest_O's_metals": "Zn at 2.09 Å (4 O), In at 2.23 Å (5 O)", "Bader_charge_e": 0.57}], "from_the_chosen_site_Å": 3.17, "film's_change": {"furthest_move": "Zn by 1.15 Å", "move_over_0.5_Å": "2 Zn and 1 O", "bonds_broken": "5 Zn–O", "bonds_made": "4 Zn–O"}, "atoms_within_3.5_Å_xyz": "H 0.00 0.00 0.00; O 0.01 0.58 0.79; O -1.37 -0.41 -1.57; Zn -2.19 -0.52 0.31; Zn 1.94 1.33 0.51; In 0.94 -0.29 2.61; O 2.54 -0.44 1.20; O -1.38 -2.47 0.50; Zn -1.16 -2.37 -1.53; Zn -1.73 2.52 -0.92; O 2.45 1.78 -1.28; Zn 2.42 -2.21 0.21; O -3.06 1.30 -0.15", "H's_wavenumbers_cm⁻¹": [3564, 946, 652], "formation_energy_eV": {"r²SCAN": -1.22, "HSE06": -1.12, "DD-PBE0": -0.83, "HISS": -0.94, "HSE06, relaxed": -1.08}, "of_which_the_images'_correction_in_r²SCAN_eV": 0.06}, {"charge": "0", "searched_without": "any start from the hydroxyl beside trapped electrons, which with one electron may be a form too, and the lowest", "starting_structures": "2, of which 1 gave electrons to the conduction band", "hydrogen_is": "H on metal", "hydrogen": [{"nearest_O_Å": 2.37, "its_metals": "Zn at 1.79 Å (4 O), Zn at 1.97 Å (4 O), In at 2.18 Å (5 O)", "Bader_charge_e": -0.28}], "from_the_chosen_site_Å": 2.9, "film's_change": {"furthest_move": "O by 1.25 Å", "move_over_0.5_Å": "4 O", "bonds_broken": "3 Zn–O", "bonds_made": "1 In–O and 3 Zn–O"}, "formation_energy_eV": {"r²SCAN": 1.89, "HSE06": 2.37, "DD-PBE0": 2.38, "HISS": 2.68}}, {"charge": "−1", "searched_as": "H⁻ on metal", "starting_structures": "45, of which 8 went to another place or bonding and 5 gave electrons to the conduction band", "hydrogen_is": "H on metal", "hydrogen": [{"nearest_O_Å": 2.516, "its_metals": "Zn at 1.87 Å (3 O), In at 1.92 Å (5 O), Zn at 1.93 Å (4 O)", "Bader_charge_e": -0.47}], "from_the_chosen_site_Å": 2.9, "film's_change": {"furthest_move": "O by 1.27 Å", "move_over_0.5_Å": "4 O", "bonds_broken": "3 Zn–O", "bonds_made": "2 In–O and 3 Zn–O"}, "atoms_within_3.5_Å_xyz": "H 0.00 0.00 0.00; Zn 1.40 1.14 -0.50; In -0.65 -1.16 -1.38; Zn -1.13 1.26 0.92; O 0.27 2.48 0.31; O 1.70 -1.13 -1.66; O -1.80 -2.04 0.28; O -2.48 1.08 -0.60; O 2.74 0.37 0.68; O -0.45 0.30 -2.92; O -2.20 0.09 2.04; O 0.31 -0.99 2.95; Zn 2.05 -0.12 2.41; Zn -1.29 -1.96 2.20; Zn 3.15 -1.24 -0.39; Zn -1.90 1.53 -2.41; Zn -3.42 -0.65 0.12", "H's_wavenumbers_cm⁻¹": [1293, 950, 728], "highest_filled_Kohn–Sham_level_with_over_8%_on_H,_where_near_or_over_the_valence_edge_eV": {"HSE06": -1.72, "DD-PBE0": -2.39, "HISS": -2.54, "HSE06, relaxed": -1.76}, "formation_energy_eV": {"r²SCAN": 1.13, "HSE06": 1.04, "DD-PBE0": 0.74, "HISS": 0.75, "HSE06, relaxed": 1.02}, "of_which_the_images'_correction_in_r²SCAN_eV": 0.07, "to_add_for_a_free_energy_eV": {"for its H, against 0.05 bar of H₂": {"100 °C": 0.3}}}, {"charge": "−1", "searched_as": "a hydroxyl beside two trapped electrons", "starting_structures": "96, of which 61 gave electrons to the conduction band, 9 went to another place or bonding and 5 trapped their charge elsewhere in the film", "hydrogen_is": "a hydroxyl", "hydrogen": [{"nearest_O_Å": 0.976, "next_O_Å": 1.9, "between_those_O_Å": 2.87, "nearest_O's_metals": "Zn at 1.97 Å (4 O), Zn at 2.19 Å (5 O)", "Bader_charge_e": 0.57}], "trapped_electrons": {"of_the_highest_filled_level": "In with 3 O has 24% (and gains 0.80 e), Zn with 3 O has 14% (and gains 0.25 e)", "closest_of_those_metals": "In–Zn at 2.62 Å, against 3.59 in the perfect film"}, "from_the_chosen_site_Å": 3.33, "film's_change": {"furthest_move": "O by 2.67 Å", "move_over_0.5_Å": "3 O, 4 Zn and 1 In", "bonds_broken": "3 In–O and 5 Zn–O", "bonds_made": "2 In–O and 3 Zn–O"}, "atoms_within_3.5_Å_xyz": "H 0.00 0.00 0.00; O 0.33 -0.57 -0.72; O -0.45 1.09 1.49; Zn -1.15 -1.82 -1.07; Zn -2.30 0.09 0.85; Zn 1.97 -1.47 0.42; Zn 1.35 1.92 0.87; O -1.65 -1.83 0.90; O 2.27 0.24 1.49; In 0.81 0.19 3.02; Zn 2.43 0.71 -1.88; In -0.97 1.01 -2.83; O 2.05 2.39 -0.88; O 0.99 -2.92 1.41; O 2.99 -1.09 -1.20; Zn -1.79 2.79 -1.08", "H's_wavenumbers_cm⁻¹": [3495, 1046, 747], "trapped_electrons'_Kohn–Sham_level_eV": {"r²SCAN": -0.13, "HSE06": -0.73, "DD-PBE0": -1.37, "HISS": -1.22, "HSE06, relaxed": -0.83}, "formation_energy_eV": {"r²SCAN": 0.88, "HSE06": 0.5, "DD-PBE0": 0.21, "HISS": 0.07, "HSE06, relaxed": 0.47}, "of_which_the_images'_correction_in_r²SCAN_eV": 0.07, "relaxed_at_+1,_in_r²SCAN_at_the_lower_cutoff": {"over_the_form_given_at_+1_eV": 0.23, "film's_furthest_atom_from_its_first_place_Å": 0.99}}], "level_(+1/−1)_from_the_conduction_edge_eV": {"r²SCAN": 1.05, "HSE06": 0.81, "DD-PBE0": 0.52, "HISS": 0.51, "HSE06, relaxed": 0.77}, "that_level_with_each_form_at_−1_eV": {"searched as H⁻ on metal": {"r²SCAN": 1.18, "HSE06": 1.08, "DD-PBE0": 0.78, "HISS": 0.84, "HSE06, relaxed": 1.05}, "searched as a hydroxyl beside two trapped electrons": {"r²SCAN": 1.05, "HSE06": 0.81, "DD-PBE0": 0.52, "HISS": 0.51, "HSE06, relaxed": 0.77}}, "stable_charge_at_the_conduction_edge,_before_any_hop": {"r²SCAN": "+1", "HSE06": "+1", "DD-PBE0": "+1", "HISS": "+1", "HSE06, relaxed": "+1"}, "those_methods_agree_on_it": true, "notes": ["At charge +1, the film doesn't go back once the defect is undone, but in r²SCAN stays 0.10 eV over where it began.", "At charge 0, in relaxed HSE06, the electrons lie in the conduction band, so there is no value.", "At charge 0, the program warns of gap_may_close in relaxed HSE06.", "At charge 0, relaxing in HSE06 led to another structure, with a move of 1.7 Å, so that has no value.", "In the first form at −1, the film doesn't go back once the defect is undone, but in r²SCAN stays 0.07 eV over where it began.", "In the second form at −1, in r²SCAN, the highest filled level lies over the conduction edge or within 0.3 eV of it, so in a larger cell the band may take its electrons.", "In the second form at −1, the film doesn't go back once the defect is undone, but in r²SCAN stays 0.34 eV over where it began."], "note_on_the_runs": "A run of rough relaxations has up to four, with the time of all and the steps of the longest.", "run_times": ["rough r²SCAN relaxations of a search, in our DFT code, 29 runs (156 to 157 atoms): 37 to 574 s each on 8 vCPUs (AMD EPYC, Intel Xeon).", "relaxations with a learned potential, and not DFT, 2 runs (157 atoms): 6 to 7 s each on one shared H100.", "rough r²SCAN relaxations of a search, in our DFT code, 31 runs (156 to 157 atoms): 60 to 4,083 s each on 4 vCPUs (AMD EPYC, AMD EPYC 9755, Intel Xeon).", "r²SCAN relaxation and single point, in our DFT code, 7 runs (156 to 157 atoms): 138 to 613 s each on 8 vCPUs (AMD EPYC, Intel Xeon).", "single points in HSE06, DD-PBE0, HISS, with the search for lower states, in our DFT code, 2 runs (157 atoms): 39 to 42 s each on one H100.", "HSE06 relaxation and single point, in our DFT code, 2 runs (157 atoms): 26 to 29 s each on one H100.", "r²SCAN force constants by finite differences, in our DFT code, 3 runs (157 atoms): 281 to 703 s each on 8 vCPUs (AMD EPYC, Intel Xeon).", "single points in HSE06, DD-PBE0, HISS, with the search for lower states, in our DFT code, 2 runs (157 atoms): 719 to 2,562 s each on 16 vCPUs (AMD EPYC).", "HSE06 relaxation and single point, in our DFT code, 2 runs (157 atoms): 565 to 4,310 s each on 16 vCPUs (AMD EPYC, Intel Xeon).", "the molecule H₂ in each method, in our DFT code (2 atoms): 80 s on one H200.", "r²SCAN relaxation and single point, in our DFT code (156 atoms): 11 s on one H200.", "single points in HSE06, DD-PBE0, HISS, with the search for lower states, in our DFT code (156 atoms): 35 s on one H200.", "HSE06 relaxation and single point, in our DFT code (156 atoms): 19 s on one H200.", "single points in r²SCAN, HSE06, DD-PBE0, HISS, with the search for lower states, in our DFT code (156 atoms): 94 s on one H200.", "single points in HSE06, with the search for lower states, in our DFT code (156 atoms): 32 s on one H200."]}